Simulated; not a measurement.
{"step": "Al(C2H5)3* → Al(C2H5)2* + C2H5*", "covered_by": "PF3*, 2 in the cell, or 2.2 a nm²", "face": "CoAl(110)", "about": "Part of a network of reactions for the thermal atomic layer deposition of CoAl on itself. The slab was cut from the crystal at rev-vdW-DF2's lattice (a = 2.839 Å), and is 6.2 Å thick, with its lowest 50% of atoms held and Al and Co outermost. It's the face that NiAl and RhAl have lowest in rev-vdW-DF2, and its surface energy is 5% above that of CoAl's own lowest, (210), at the middle of the film's range of chemical potentials. In rev-vdW-DF2's tests of this slab with Cl, CO and an adatom, a finer k-mesh than the energies' moved an energy of adsorption by up to 0.02 eV (0.8%), a wider cell (where the site was the same) by 0.006 eV (0.3%), and more held layers by 0.04 eV (1.9%), where the percentages are of those energies' mean size. The clean slab has no moment in rev-vdW-DF2, but r²SCAN+rVV10 has a magnetic state that is 41 meV an atom lower, which isn't used.", "method": "Plane-wave PAW DFT in our DFT code. rev-vdW-DF2 made the structures and vibrations, from starts that learned potentials proposed, and r²SCAN+rVV10, optB88-vdW and RPBE are single points on those structures. optB88-vdW is close kin to rev-vdW-DF2, so their agreement shows little. RPBE has no dispersion, so it binds large fragments too weakly, to the slab and to each other. A star marks what is adsorbed. Energies are electronic, with no zero-point energy unless they say so. PET-MAD ran with D3 dispersion. The slab is Al32Co32, with its lowest 32 atoms held, in a cell of 0.91 nm² by 25 Å, with a dipole correction. Its k-mesh is 2×2 shifted for structures and 3×3 shifted for energies, which are extrapolated from a Gaussian smearing of 0.2 eV. Each energy had a search for lower electronic states. rev-vdW-DF2's also tested for a magnet, and the other methods have spin only where it found one. In a bond or a structure the slab's atoms are marked (s) and the layer's (l), and z is from the slab's highest atom under the layer alone. Atoms count as bonded within 1.22 times the sum of their covalent radii plus 0.1 Å, and hollows of different stacking aren't told apart. Wavenumbers are with the slab held still, so by the reduced mass the stretch of a bond to one of its atoms is too low, by up to about half where that atom is much the lighter. The layer is held still too, so the stretch of a heavy atom's bond to one of its light atoms can be several times too low. The layer's copies are spectators, and whatever the equation names is added to them. Every structure has that same count, which stay whole on the slab but are arranged anew, and its energy is taken against the layer alone, as its own search arranged it, which needn't be the lowest way. What is added can squeeze the spectators into the rest of a small cell, which can cost more than on a wide face at this coverage. Only a metal atom that is added, bare or in a complex, may bond to spectators, and not if one of its ligands is their like. Any other bond to one counts as another species, and so as another step. Whether such a layer would form, or last at a process's temperature, isn't tested here. Each reactant and product is at its lowest found, in a cell of its own with the whole layer. But Al(C2H5)3* was sought by landing the free molecule, so a lower form may lie behind a barrier. A path may pass through such a form, and the values still count from the given one.", "the_layer_alone_in_rev-vdW-DF2": {"copies_by_their_bonds": {"P to 1 Co": 2}}, "search": "The learned potential PET-MAD began 18 scans and 40 guesses with the bonds half made, tried tops in 80 further arrangements of the spectators, and refined the lowest. DFT tried 3 of its lowest paths, and a lower one may exist. Moves between sites, of the spectators too, are taken to be faster than the step.", "known_errors": ["Against 15 barriers of small molecules on Ru, Rh, Ir and NiAl, derived from measurements (three are those of functionals that match molecular beams, one of them RPBE), the mean absolute error was 0.41 eV (46% of the mean size) in rev-vdW-DF2, 0.50 (55%) in r²SCAN+rVV10, 0.35 (39%) in optB88-vdW and 0.16 (18%) in RPBE. On average rev-vdW-DF2 put the 7 from the gas 0.56 eV (77%) too low, the 5 splittings on the surface 0.29 eV (31%) too low and the 3 recombinations 0.28 eV (22%) too high. In rev-vdW-DF2, 29 differences between them of over 0.2 eV (0.87 on average) were 58% off, and 86% had the right sign. So rev-vdW-DF2 missed our pass mark (0.2 eV and 25%, with differences under 50% off and 85% right in sign). RPBE met it. Trends between faces are barely tested. No measured case had a halogen, a precursor or a large ligand, or was on Mo or a silicide.", "In all 26 whole reactions that were checked against tabulated enthalpies (of metal halides, carbonyls and RuO₄), all four methods put the way from the gaseous precursor to the film too far uphill, by a mean 1.6 to 1.9 eV a molecule (47% to 57% of the mean size). Their spread doesn't show this error, and how it's shared among the steps is unknown.", "That check is of clean faces. Among spectators only two values were checked, water's binding among O on Ru and CO's barrier to burning among O on Rh (with 0.44 of a layer, against the measured 0.5), and the mean absolute error was 0.18 eV (20% of the mean size) in rev-vdW-DF2, 0.33 (37%) in r²SCAN+rVV10, 0.18 (21%) in optB88-vdW and 0.27 (30%) in RPBE. These are too few for a pass.", "A lower arrangement may exist. A fragment that is no step's reactant has seldom had such a start.", "Of 161 random states and tops on covered faces, a search twice as long from another seed found one lower by over 0.1 eV for 29 (18%), by 1.12 eV at most, and only a higher one for 25. It found one for 1 of the 2 that had none.", "In 14 random cases with no spin in the narrower cells, VASP's r²SCAN+rVV10 gave the saddles' heights over their two ends within 0.008 eV of this program's on average (1.0% of their mean size), and 0.04 eV at worst."], "outcome": "On the lowest proposed path DFT found no saddle, and its start relaxed straight to the products. The top is no stationary point: DFT relaxed it with its reacting coordinates held where PET-MAD's path was highest, and with springs on any other bond within the adsorbate that was about to part.", "entrance": "PET-MAD pressed the molecule through the layer onto the slab and lifted it off in several ways, and DFT relaxed only the highest point of the lowest one or two, with the height of its centre held and springs that keep its bonds from stretching far, which can raise it. A point whose layer then moved by over 0.8 Å is passed over, so the easiest way in may be lower. It lay 3.1 Å from the slab, and at -0.34 eV against the free molecule in rev-vdW-DF2. So no clear barrier over the gas was seen, but the potential may hide one further in.", "in_rev-vdW-DF2": {"apart": {"Al(C2H5)3*": "Al to 2 Al and 2 Co; C to 1 Co"}, "along_the_path": {"top": {"eV_against_the_top_on_the_structures_mesh": 0.0, "parting_Al1–C2_Å": 2.48, "bonded": "Al to 2 Al and 2 Co; C to 1 Co; H to 1 Co"}, "after": {"eV_against_the_top_on_the_structures_mesh": -0.21, "parting_Al1–C2_Å": 3.54, "bonded": "Al to 2 Al and 2 Co; C to 1 Al and 2 Co"}}, "at_the_top": {"bonds_to_the_slab_Å": {"Al1–Co(s)": [2.43, 2.74], "Al1–Al(s)": [2.68, 3.17], "C2–Co(s)": [2.1], "H4–Co(s)": [1.74]}, "own_bonds_Å": {"Al1–C2": 2.48, "C2–H4": 1.18, "C2–C5": 1.55, "Al1–C9": 1.99, "C9–C12": 1.54, "Al1–C16": 2.07, "C16–C19": 1.53}, "bader_charge_e": 0.1, "bader_charges_e": {"Al1": 1.92, "C2": -0.42, "C5": -0.01, "C9": -0.65, "C12": 0.03, "C16": -0.68, "C19": 0.02}, "work_function_eV": {"the_layer_alone": 5.41, "with_it": 4.83}, "wavenumbers_cm-1": "65 71 83 108 112 126 138 149 156 161 184 196 220 232 246 273 299 316 394 467 532 582 624 649 866 903 919 929 936 939 976 980 982 1130 1149 1171 1190 1205 1217 1352 1352 1364 1366 1404 1419 1429 1435 1442 1449 1458 1463 2129 2779 2849 2884 2889 2893 2926 2942 2954 2966 2981 2992 2993 3020 3046", "to_the_nearest_spectators_Å": ["H11–F(l) 2.31", "H3–F(l) 2.33"], "structure_Å": "Al1 0.00 0.00 2.07; C2 -0.96 -2.27 1.78; H3 -1.54 -1.60 2.46; H4 -1.89 -2.97 1.60; C5 -0.06 -3.14 2.69; H6 0.30 -4.06 2.18; H7 -0.64 -3.49 3.56; H8 0.82 -2.61 3.05; C9 1.09 -0.25 3.72; H10 1.87 -1.01 3.59; H11 1.64 0.70 3.85; C12 0.28 -0.53 5.00; H13 -0.33 -1.45 4.92; H14 -0.41 0.29 5.24; H15 0.94 -0.66 5.87; C16 -1.64 1.08 2.72; H17 -2.55 1.18 2.08; H18 -1.97 0.36 3.50; C19 -1.32 2.43 3.35; H20 -2.17 2.81 3.95; H21 -1.11 3.19 2.58; H22 -0.44 2.38 4.01; Al(s) 2.08 -1.16 -0.03; Al(s) -1.22 1.20 0.01; Co(s) -0.40 -1.26 0.03; Co(s) 1.21 1.11 -0.12; Co(s) -1.95 -3.35 -0.10; F(l) 2.02 2.81 2.99; F(l) -3.83 -1.32 2.80"}}, "notes": ["On the clean face's lowest proposed path DFT found no saddle, as it only falls towards the products, so there is no top to compare.", "Where a top lies below the reactants or the products, the barrier is only the rise to the higher of those.", "In RPBE the reactant lies above the free molecule at this structure, so barriers and rates from that state mean little there."], "doubts": ["Some of these results are doubtful; see the notes after them."], "notes_on_the_results": {"doubts": ["In rev-vdW-DF2 5 of 7 starts of Al(C2H5)3* didn't stay as they were. The lowest of those became Al(C2H5)2* + C2H5*, 0.93 eV below the given state, which may be short-lived.", "On PET-MAD 17 of 56 starts of Al(C2H5)3* broke up, so it may split where it reaches the slab, as most of those starts put it in a ready hole in the layer. Its state is only the lowest that stayed whole.", "In rev-vdW-DF2 4 of 5 starts of Al(C2H5)3* on the clean face didn't stay as they were. The lowest of those became Al(C2H5)2* + C2H5*, 0.38 eV below the given state, which may be short-lived.", "Another path has a saddle in rev-vdW-DF2, at +0.20 eV from this top."]}, "run_times": ["a search for a fragment's layers with the learned potential PET-MAD (96 atoms): 2,030 s on 16 vCPUs (AMD EPYC).", "anneals by molecular dynamics, and relaxations with a learned potential, and not DFT (72 atoms): 115 s on one shared H100.", "relaxations with a learned potential, and not DFT (72 atoms): 2 s on one shared H100.", "rev-vdW-DF2 relaxation of a slab in our DFT code, 4 runs (72 atoms): 36 to 316 s each on 16 vCPUs (AMD EPYC, Intel Xeon).", "rev-vdW-DF2 single point on a slab in our DFT code, with a search for lower electronic states, 4 runs (72 to 94 atoms): 14 to 624 s each on 16 vCPUs (AMD EPYC, Intel Xeon).", "a search for a fragment's poses with the learned potential PET-MAD (86 atoms): 1,463 s on 16 vCPUs (AMD EPYC).", "a search for a step's saddles with the learned potential PET-MAD, 2 runs (86 to 94 atoms): 1,149 to 1,759 s each on 16 vCPUs (AMD EPYC, Intel Xeon).", "a search for a fragment's poses among spectators with the learned potential PET-MAD (94 atoms): 1,347 s on 16 vCPUs (AMD EPYC).", "rev-vdW-DF2 search for a saddle and its ends in our DFT code, with the learned potential PET-MAD choosing the steps (94 atoms): 758 s on 16 vCPUs (AMD EPYC).", "r²SCAN+rVV10 single point on a slab in our DFT code, with a search for lower electronic states, 2 runs (72 to 94 atoms): 97 to 156 s each on 16 vCPUs (AMD EPYC, Intel Xeon).", "optB88-vdW single point on a slab in our DFT code, with a search for lower electronic states, 2 runs (72 to 94 atoms): 32 to 86 s each on 16 vCPUs (AMD EPYC, Intel Xeon).", "RPBE single point on a slab in our DFT code, with a search for lower electronic states, 2 runs (72 to 94 atoms): 34 to 53 s each on 16 vCPUs (Intel Xeon).", "rev-vdW-DF2 force constants of an adsorbate by finite differences in our DFT code, 4 runs (94 atoms): 497 to 1,281 s each on 16 vCPUs (Intel Xeon)."]}